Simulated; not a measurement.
{"step": "RuCl2(CO)3* → RuCl(CO)3* + Cl*", "covered_by": "Zn*, 16 in the cell, or 15.7 a nm²", "face": "Ru(0001)", "about": "Part of a network of reactions for the thermal atomic layer deposition of Ru on itself. The slab was cut from the crystal at rev-vdW-DF2's lattice (a = 2.711, c = 4.276 Å), and is 6.4 Å thick, with its lowest 50% of atoms held. In rev-vdW-DF2's tests of this slab with Cl, CO and an adatom, a finer k-mesh than the energies' moved an energy of adsorption by up to 0.01 eV (0.5%), a wider cell (where the site was the same) by 0.01 eV (0.6%), and more held layers by 0.07 eV (3.3%), where the percentages are of those energies' mean size.", "method": "Plane-wave PAW DFT in our DFT code. rev-vdW-DF2 made the structures and vibrations, from starts that learned potentials proposed, and r²SCAN+rVV10, optB88-vdW and RPBE are single points on those structures. optB88-vdW is close kin to rev-vdW-DF2, so their agreement shows little. RPBE has no dispersion, so it binds large fragments too weakly, to the slab and to each other. A star marks what is adsorbed. Energies are electronic, with no zero-point energy unless they say so. PET-MAD ran with D3 dispersion. The slab is Ru64, with its lowest 32 atoms held, in a cell of 1.02 nm² by 27.5 Å, with a dipole correction. Its k-mesh is 2×2 shifted for structures and 3×3 shifted for energies, which are extrapolated from a Gaussian smearing of 0.2 eV. Each energy had a search for lower electronic states. rev-vdW-DF2's also tested for a magnet, and the other methods have spin only where it found one. In a bond or a structure the slab's atoms are marked (s) and the layer's (l), and z is from the slab's highest atom under the layer alone. Atoms count as bonded within 1.22 times the sum of their covalent radii plus 0.1 Å, and hollows of different stacking aren't told apart. Wavenumbers are with the slab held still, so by the reduced mass the stretch of a bond to one of its atoms is too low, by up to about half where that atom is much the lighter. The layer is held still too, so the stretch of a heavy atom's bond to one of its light atoms can be several times too low. The layer serves as the surface. Its atoms stay near their places in the lowest arrangement found in which all touch the slab, and none of the slab's moves by over about 1.8 Å. Each energy is taken against that layer alone. Whatever the equation names is added to the whole layer. Whether such a layer would form, or last at a process's temperature, isn't tested here. Each reactant and product is at its lowest found, in a cell of its own with the whole layer.", "the_layer_alone_in_rev-vdW-DF2": {"copies_by_their_bonds": {"Zn to 3 Ru": 16}, "contacts_of_bonding_length_between_copies": {"Zn–Zn": 48}}, "search": "The learned potential PET-MAD began 18 scans and 40 guesses with the bonds half made, and refined the lowest. DFT tried 3 of its lowest paths, and a lower one may exist. Moves between sites are taken to be faster than the step.", "known_errors": ["Against 15 barriers of small molecules on Ru, Rh, Ir and NiAl, derived from measurements (three are those of functionals that match molecular beams, one of them RPBE), the mean absolute error was 0.41 eV (46% of the mean size) in rev-vdW-DF2, 0.50 (55%) in r²SCAN+rVV10, 0.35 (39%) in optB88-vdW and 0.16 (18%) in RPBE. On average rev-vdW-DF2 put the 7 from the gas 0.56 eV (77%) too low, the 5 splittings on the surface 0.29 eV (31%) too low and the 3 recombinations 0.28 eV (22%) too high. In rev-vdW-DF2, 29 differences between them of over 0.2 eV (0.87 on average) were 58% off, and 86% had the right sign. So rev-vdW-DF2 missed our pass mark (0.2 eV and 25%, with differences under 50% off and 85% right in sign). RPBE met it. Trends between faces are barely tested. No measured case had a halogen, a precursor or a large ligand, or was on Mo or a silicide.", "In all 26 whole reactions that were checked against tabulated enthalpies (of metal halides, carbonyls and RuO₄), all four methods put the way from the gaseous precursor to the film too far uphill, by a mean 1.6 to 1.9 eV a molecule (47% to 57% of the mean size). Their spread doesn't show this error, and how it's shared among the steps is unknown.", "That check is of clean faces. Among spectators only two values were checked, water's binding among O on Ru and CO's barrier to burning among O on Rh (with 0.44 of a layer, against the measured 0.5), and the mean absolute error was 0.18 eV (20% of the mean size) in rev-vdW-DF2, 0.33 (37%) in r²SCAN+rVV10, 0.18 (21%) in optB88-vdW and 0.27 (30%) in RPBE. These are too few for a pass.", "A lower arrangement may exist. A fragment that is no step's reactant has seldom had such a start.", "Of 161 random states and tops on covered faces, a search twice as long from another seed found one lower by over 0.1 eV for 29 (18%), by 1.12 eV at most, and only a higher one for 25. It found one for 1 of the 2 that had none.", "In 14 random cases with no spin in the narrower cells, VASP's r²SCAN+rVV10 gave the saddles' heights over their two ends within 0.008 eV of this program's on average (1.0% of their mean size), and 0.04 eV at worst."], "outcome": "The top is a saddle that was converged on DFT's forces, with a negative curvature along its mode. DFT relaxations from its two sides gave the structures before and after it. Those could stop at 0.05 eV/Å, so either may be a shelf and no true minimum.", "top_above_the_reactants_eV": {"covered": {"rev-vdW-DF2": 0.09, "r²SCAN+rVV10": 0.03, "optB88-vdW": 0.14, "RPBE": 0.3, "range": "0.27 eV, 193% of their mean size (0.11 eV without RPBE)"}, "clean": {"rev-vdW-DF2": 0.03, "r²SCAN+rVV10": 0.02, "optB88-vdW": 0.03, "RPBE": 0.01}}, "top_above_the_free_molecule_eV": {"covered": {"rev-vdW-DF2": -2.09, "r²SCAN+rVV10": -2.64, "optB88-vdW": -2.17, "RPBE": -0.44, "range": "2.20 eV, 120% of their mean size (0.55 eV without RPBE)", "signs": "agree"}, "clean": {"rev-vdW-DF2": -4.81, "r²SCAN+rVV10": -5.35, "optB88-vdW": -4.71, "RPBE": -2.68}}, "rise_of_the_top_from_the_clean_face_eV": {"rev-vdW-DF2": 2.71, "r²SCAN+rVV10": 2.71, "optB88-vdW": 2.55, "RPBE": 2.25, "range": "0.46 eV, 18% of their mean size (0.16 eV without RPBE)", "signs": "agree"}, "rates": {"about": "By transition-state theory, at kT/h over the highest in free energy of the top and the two sides, with no tunnelling, diffusion or count of equivalent paths. Where two fragments meet, a constant is per site, and is to be multiplied by both coverages. The adsorbate's atoms vibrate harmonically on a rigid slab, with imaginary modes and those under 50 cm⁻¹ raised to that, which understates the entropy of what is loosely bound. They leave out the layer's own vibrations and the entropy of its arrangements. The products apart have no energy here, so no rise to them is counted.", "°C": [200, 300, 400], "forward": {"rev-vdW-DF2_zero_point_change_to_the_top_eV": -0.04, "rev-vdW-DF2_prefactor_over_the_top_at_300_°C_per_s": "6.8e+12", "log10_rate_constant_per_s": {"rev-vdW-DF2": [12.3, 12.4, 12.5], "r²SCAN+rVV10": [12.9, 12.9, 13.0], "optB88-vdW": [11.7, 12.0, 12.1], "RPBE": [10.1, 10.6, 11.0], "range": [2.8, 2.3, 2.0], "range_without_RPBE": [1.2, 0.9, 0.9]}}, "from_the_gas": {"about": "Of an ideal gas that is trapped at every collision, and then either leaves or takes this step, on 15 sites a nm².", "collisions_per_site_and_s_at_10_Pa": [5000.0, 4600.0, 4200.0], "log10_chance_per_collision": {"rev-vdW-DF2": [0.0, 0.0, 0.0], "r²SCAN+rVV10": [0.0, 0.0, 0.0], "optB88-vdW": [0.0, 0.0, 0.0], "RPBE": [-0.6, -1.1, -1.6], "range": [0.6, 1.1, 1.6], "range_without_RPBE": [0.0, 0.0, 0.0]}}}, "in_rev-vdW-DF2": {"apart": {"RuCl2(CO)3*": "Ru to 1 Zn; Cl to 1 Zn (×2)", "Cl*": "Cl to 3 Zn"}, "along_the_path": {"before": {"eV_against_the_top_on_the_structures_mesh": -0.07, "parting_Ru1–Cl9_Å": 2.56, "bonded": "Ru to 3 Zn; Cl to 1 Zn (×2)"}, "top": {"eV_against_the_top_on_the_structures_mesh": 0.0, "parting_Ru1–Cl9_Å": 3.09, "bonded": "Ru to 3 Zn; Cl to 1 Zn; Cl to 2 Zn"}, "after": {"eV_against_the_top_on_the_structures_mesh": -0.44, "parting_Ru1–Cl9_Å": 5.38, "bonded": "Ru to 3 Zn; Cl to 1 Zn; Cl to 3 Zn"}}, "at_the_top": {"bonds_to_the_slab_Å": {"Ru1–Zn(l)": [2.81, 2.81, 2.93], "Cl8–Zn(l)": [2.46], "Cl9–Zn(l)": [2.48, 2.49]}, "own_bonds_Å": {"Ru1–C2": 1.9, "C2–O3": 1.17, "Ru1–C4": 1.92, "C4–O5": 1.15, "Ru1–C6": 1.87, "C6–O7": 1.16, "Ru1–Cl8": 2.55}, "bader_charge_e": -1.15, "bader_charges_e": {"Ru1": 0.61, "C2": 0.83, "O3": -1.11, "C4": 0.97, "O5": -1.08, "C6": 0.88, "O7": -1.11, "Cl8": -0.55, "Cl9": -0.57}, "work_function_eV": {"the_layer_alone": 4.74, "with_it": 5.2}, "wavenumbers_cm-1": "52i 34 36 48 52 74 86 90 92 97 104 129 173 185 194 280 360 387 411 437 471 503 518 546 1890 1946 2019", "structure_Å": "Ru1 0.00 0.00 4.56; C2 -0.43 -1.85 4.72; O3 -0.79 -2.81 5.26; C4 0.43 0.45 6.37; O5 0.67 0.66 7.48; C6 -1.75 0.57 4.91; O7 -2.79 0.83 5.35; Cl8 2.50 -0.45 4.32; Cl9 1.15 2.84 4.18; Zn(l) -0.24 -1.60 2.27; Zn(l) -1.57 0.79 2.22; Zn(l) 1.09 0.75 2.08; Zn(l) 2.56 -1.65 2.17; Zn(l) 2.58 3.17 2.19; Zn(l) -0.28 3.20 2.18"}}, "doubts": ["Some of these results are doubtful; see the notes after them."], "notes_on_the_results": {"doubts": ["On PET-MAD 15 of 112 starts of RuCl2(CO)3* broke up, so it may split as it lands. Its state is only the lowest that stayed whole.", "In rev-vdW-DF2 1 of 5 starts of RuCl2(CO)3* on the clean face didn't stay as they were. The lowest of those became RuCl(CO)3* + Cl*, 0.22 eV below the given state, which may be short-lived.", "On PET-MAD 61 of 112 starts of RuCl2(CO)3* on the clean face broke up, so it may split as it lands. Its state is only the lowest that stayed whole."]}, "run_times": ["a search for a fragment's layers with the learned potential PET-MAD (82 atoms): 614 s on 16 vCPUs (AMD EPYC).", "anneals by molecular dynamics, and relaxations with a learned potential, and not DFT (80 atoms): 106 s on one shared H100.", "relaxations with a learned potential, and not DFT (80 atoms): 1 s on one shared H100.", "rev-vdW-DF2 relaxation of a slab in our DFT code, 2 runs (80 atoms): 33 to 37 s each on 16 vCPUs (AMD EPYC).", "rev-vdW-DF2 single point on a slab in our DFT code, with a search for lower electronic states, 4 runs (80 to 89 atoms): 42 to 1,402 s each on 16 vCPUs (AMD EPYC, Intel Xeon).", "a search for a fragment's poses with the learned potential PET-MAD (89 atoms): 1,097 s on 16 vCPUs (AMD EPYC).", "a search for a step's saddles with the learned potential PET-MAD (89 atoms): 927 s on 16 vCPUs (Intel Xeon).", "rev-vdW-DF2 search for a saddle and its ends in our DFT code, with the learned potential PET-MAD choosing the steps (89 atoms): 1,501 s on 16 vCPUs (Intel Xeon).", "r²SCAN+rVV10 single point on a slab in our DFT code, with a search for lower electronic states, 2 runs (80 to 89 atoms): 159 to 161 s each on 16 vCPUs (AMD EPYC).", "optB88-vdW single point on a slab in our DFT code, with a search for lower electronic states, 2 runs (80 to 89 atoms): 80 to 109 s each on 16 vCPUs (Intel Xeon).", "RPBE single point on a slab in our DFT code, with a search for lower electronic states, 2 runs (80 to 89 atoms): 53 to 57 s each on 16 vCPUs (AMD EPYC, Intel Xeon).", "rev-vdW-DF2 force constants of an adsorbate by finite differences in our DFT code, 2 runs (89 atoms): 481 to 525 s each on 16 vCPUs (AMD EPYC)."]}